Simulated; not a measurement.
{"formula": "Cu2Ag8In", "space_group": "C2/m", "property": "optical response and colour of a metal", "method": {"name": "r²SCAN", "program": "dft", "known_error": "In our tests on 21 metals, its reflectance near 633 nm missed the measured one by 4 percentage points in the median, but by 19 to 28 in copper, TiN and AuAl₂, and in an earlier test by 38 in VN."}, "notes": ["The spectrum is that of independent particles, without local fields or spin–orbit coupling. The free electrons' damping isn't calculated, but taken as 0.1 eV. The transitions between bands are smeared by 0.1 eV, and their lifetimes, which would smooth peaks and dips, are left out.", "A reflectance is a flat surface's at normal incidence, and the colour is that of its mirror reflection in daylight. They and ε are means over polarisations. The film is free-standing and has that mean ε, and the sunlight is AM1.5G. The sphere is far smaller than the wavelength, and a value for a range is a mean over photon energy.", "r²SCAN puts the filled d bands of Ag too high, so any transitions from them begin too low, in a true metal by some tenths of an eV.", "The lowest plasmon is taken as the first energy at which ε₁ rises through zero with an ε₂ under 2, or under 5 if that zero is sharp."], "structure": {"cell": {"a": 14.48, "b": 4.091, "c": 6.457, "beta": 106.5}, "sites": [["Cu", "4i", 0.2723, 0, 0.3661], ["Ag", "4i", 0.1004, 0, 0.4664], ["Ag", "4i", 0.1844, 0, 0.9186], ["Ag", "4i", 0.3542, 0, 0.7937], ["Ag", "4i", 0.4504, 0, 0.2755], ["In", "2a", 0, 0, 0]], "relaxed_in": "r²SCAN", "starting_structure": "a calculated one from the Alexandria database"}, "values": {"unscreened_plasma_energy_of_free_electrons_eV": 7.76, "least_unscreened_plasma_energy_over_polarisations_eV": 7.51, "polarisation_of_plasmon_and_onset": "none, as they are those of the mean ε", "lowest_plasmon_eV": null, "interband_onset_eV": null, "reflectance_percent": {"450 nm": 56, "550 nm": 84, "633 nm": 93, "650 nm": 93}, "permittivity_at_633_nm": {"ε1": -16, "ε2": 2.7}, "interband_ε2": {"0.5 eV": 80, "0.75 eV": 26, "1 eV": 10, "1.25 eV": 5.3, "1.5 eV": 3.2, "2 eV": 1.9, "3 eV": 5.4, "5 eV": 3.6}, "plasmonic_quality_−ε1/ε2_at_633_nm": 6.0, "colour_CIELAB": {"L*": 93, "a*": 0, "b*": 20, "C*": 20}, "sunlight_absorbed_by_an_opaque_piece_percent": 14, "daylight_through_a_10_nm_film_percent": 54, "width_of_hyperbolic_range_eV": 0.0, "absorption_of_a_small_sphere_in_water_um2_per_um3": {"400 to 700 nm": 32, "700 to 1350 nm": 0.71}, "mean_interband_ε2_from_800_to_2500_nm": 19}, "ground_state": {"method": "r²SCAN", "program": "dft", "energy_above_hull_meV_per_atom": 69, "magnetic_order": "none"}, "notes_on_the_results": {"notes": ["The free electrons' plasma energy is 7.76 eV (7.9 at 17° from a, 7.9 along b and 7.5 at 33° from c). The mean ε₁ first rises through zero at 7.25 eV, but with an ε₂ of 2.2 that is too damped to count as a plasmon. With such a loss a zero counts only if its width is under a fifth of its energy, and this one's width is more than that energy. The mean ε has no plasmon up to 22 eV.", "Up to 8 eV, the mean ε₂ of the transitions between bands has a local peak of 5.5 at 3.0 eV. It is already over 1 at 0.3 eV, the lowest energy that is looked at, so no onset is given.", "The absorption of a small sphere of it in water has no strong, clear peak between 0.5 and 5 eV, but rises to 108 μm² per μm³ by 5 eV. The sphere's plasmon needs ε₁ near −3.5 and a small ε₂.", "From 7.20 eV to 7.37 eV, ε₁ is negative for one polarisation and positive for another. But to count as hyperbolic it has to be larger in size than ε₂ in both, and no such range is 0.05 eV wide. Within that stretch it comes nearest at 7.27 eV, where ε is −0.05 + 2.2i at 47° from a and 0.05 + 2.2i along b."]}, "run_times": {"this_property": ["r²SCAN single point with independent-particle optics (11 atoms, 405 k-points, 159 bands, k·p interpolation between the k-points): 63 s on 16 vCPUs (AMD EPYC)."]}}